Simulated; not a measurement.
{"formula": "HgZnSe2", "space_group": "Cm", "property": "a calculation that gave no result", "of": {"calculation": "the electrons' response", "settings": {"functional": "hse06"}}, "method": {"name": "the electrons' response in HSE06, for the crystal as relaxed in r²SCAN+rVV10", "program": "dft"}, "caution": "The crystal's structure or ground state is in some doubt; see the notes after the results.", "structure": {"cell": {"a": 13.765, "b": 4.132, "c": 7.256, "beta": 99.46}, "sites": [["Hg", "2a", 0, 0, 0], ["Hg", "2a", 0.2434, 0, 0.7274], ["Zn", "2a", 0.4919, 0, 0.4795], ["Zn", "2a", 0.7481, 0, 0.2386], ["Se", "2a", 0.1958, 0, 0.0671], ["Se", "2a", 0.4384, 0, 0.7828], ["Se", "2a", 0.6714, 0, 0.5196], ["Se", "2a", 0.9282, 0, 0.3168]], "relaxed_in": "r²SCAN+rVV10", "starting_structure": "a calculated one from the Alexandria database"}, "ground_state": {"method": "r²SCAN+rVV10", "program": "dft", "energy_above_hull_meV_per_atom": 23, "magnetic_order": "none"}, "notes_on_the_results": {"notes": ["The hybrid's run starts from a semilocal one with whole bands filled, and that did not reach self-consistency, as can happen where it has no gap.", "The remaining notes are on the crystal's structure and ground state.", "Another structure of this formula, one from Alexandria in space group I-42d, lies 6 meV per atom below the crystal.", "In r²SCAN+rVV10, a gap as narrow as this crystal's is often half the real one, or less."]}, "run_times": {"this_calculation": ["HSE06 single point (8 atoms, 48 k-points): 36 s on 16 vCPUs (AMD EPYC).", "HSE06 DFPT permittivity and Born charges with their ground state, with its SCF unconverged, 2 runs (8 atoms, 48 k-points): 18 to 44 s each on 16 vCPUs (AMD EPYC).", "Together these used 26 vCPU-minutes."]}}